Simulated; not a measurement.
{"formula": "La2GeTe", "space_group": "R3m", "property": "effective masses", "method": {"name": "r²SCAN+rVV10 without spin–orbit coupling or phonons, as the bare bands' conductivity masses, averaged over each edge's carriers at 300 K", "program": "The DFT code and BoltzTraP2 26.3.1", "known_error": "In our tests against HSE06 with spin–orbit coupling, r²SCAN's mean masses were 8% off for the electrons of 12 semiconductors and 13% off for the holes of nine, which were mostly too light."}, "notes": ["A carrier's mass is the harmonic mean over directions.", "The distance to the next band is the least at one k-point, among the states within 0.1 eV of the edge.", "Spin–orbit coupling on its heavy atoms can change the masses markedly.", "Coordinates of k are in the reciprocal axes of the conventional cell."], "caution": "The crystal's structure or ground state is in some doubt; see the notes after the results.", "structure": {"cell": {"a": 4.426, "c": 23.255}, "sites": [["La", "3a", 0, 0, 0], ["La", "3a", 0, 0, 0.1876], ["Ge", "3a", 0, 0, 0.593], ["Te", "3a", 0, 0, 0.7618]], "relaxed_in": "r²SCAN+rVV10", "starting_structure": "a calculated one from the Alexandria database"}, "values": {"electron_mass_mₑ": 0.21, "electron_masses_by_direction_mₑ": {"in the ab plane": 0.17, "along c": 0.41}, "electron_density_of_states_mass_mₑ": 0.66, "effective_density_of_conduction_states_at_300_K_per_cm3": 1.3e+19, "conduction_bottom_at": "zone-boundary point k = (0, 0.5, 1)", "distance_to_the_next_conduction_band_eV": 1.86, "hole_mass_mₑ": 0.34, "hole_masses_by_direction_mₑ": {"in the ab plane": 0.27, "along c": 0.71}, "hole_density_of_states_mass_mₑ": 1.3, "effective_density_of_valence_states_at_300_K_per_cm3": 3.7e+19, "valence_top_at": "zone-boundary point k = (0, 0.5, 1)", "distance_to_the_next_valence_band_eV": 0.24}, "ground_state": {"method": "r²SCAN+rVV10", "program": "dft", "energy_above_hull_meV_per_atom": 70, "magnetic_order": "none"}, "notes_on_the_results": {"notes": ["The remaining notes are on the crystal's structure and ground state.", "The crystal lies 70 meV per atom above another structure of this formula, one from Alexandria in space group R-3m.", "In r²SCAN+rVV10, a gap as narrow as this crystal's is often half the real one, or less."]}, "run_times": {"this_property": ["r²SCAN+rVV10 single point with band energies, 4 runs (4 atoms, 196 k-points): from 13 s (bands at 50 k-points) to 45 s (bands at 204 k-points) on 4 vCPUs (Intel Xeon), summing to 2.2 min.", "r²SCAN+rVV10 single point with band energies, 2 runs (4 atoms, 196 k-points, bands at 320 k-points): 10 to 11 s each on 16 vCPUs (Intel Xeon).", "BoltzTraP2, band interpolation and Boltzmann transport (4 atoms, 4 bands, 734 irreducible k-points): 46 s on 4 vCPUs (AMD EPYC).", "Together these used 17 vCPU-minutes."]}}